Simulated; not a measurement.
{"material": "amorphous Zr₀.₆Sc₀.₄O₁.₈ on 4H-SiC", "family": "amorphous insulators on GaN and silicon carbide", "design": {"channel": "4H-SiC", "host": "Zr", "guest": "Sc", "share": 0.4, "nitrogen": 0}, "what": "one cell of amorphous Zr₀.₆Sc₀.₄O₁.₈", "formula": "Sc14Zr21O63", "method": "Quenched from the melt with the learned potential PET-MAD, which also gave the vibrations, and relaxed with its cell in r²SCAN (our DFT code). The gap with vibrations is from one snapshot, so its difference from the gap at rest is noisy. A gap is at Γ. It passes over one filled level for every 20 anions, and up to as many empty ones that are spread over fewer than ten atoms. The optical permittivity is from r²SCAN in VASP.", "check_against_measurements": {"summary": "Barriers for holes were compared with 18 photoemission values from three groups, mostly of simple oxides on GaN. A change of insulator within one group's values was 0.63 eV off, against 1.03 eV for predicting no change, but among the metal oxides alone it was hardly better than predicting no change. Barriers for electrons failed the same check (1.6 eV off, no better than no change), and oxynitrides, the interface's own dipole and the other properties are unchecked.", "properties": {"barrier for holes": {"bar": "missed, with an error in a change of 0.63 eV, where 0.5 was allowed and predicting no change gives 1.03", "least_change_taken_as_resolved": "0.65 eV"}}, "failed": {"barrier for electrons": "an error in a change of 1.63 eV, against a bar of 0.50 and 1.60 for predicting no change"}}, "known_limit": "Against 12 measured cases on GaN and SiC, ten of this method's conduction edges were within about 0.8 eV, as often high as low. MgO's was about 3 eV too low, and that of an oxide of Al and Ti 1.5 eV too high. So a change in the barrier for electrons between insulators was no better than predicting none.", "caveats": ["By our own rule, a cell is partly crystallised if its cations' strongest Bragg peak is over half a perfect crystal's. Glassy ones have 0.15 to 0.4 of it, and some lie between.", "The hybrid's gaps of these glasses can miss those of real films by about 2 eV either way. Silica's is 9.9 eV against a measured 8.9 (Afanas'ev and Stesmans, 2000), and MgO's barriers on GaN are 2.3 eV for holes and 0.1 for electrons, against a measured 1.2 and 2.8 (Supardan and colleagues, 2019)."], "quench_ps": 13.8, "partly_crystallised": false, "density_g_cm3": 4.422, "optical_permittivity_zz": 4.093, "gap_ev": {"r2scan": 4.196, "hse06": 5.314, "dielectric_dependent_pbe0": 6.025, "dielectric_dependent_pbe0_with_vibrations": 5.445}, "cations": {"Sc": {"anions_around": 6.0, "median_bond_angstrom": 2.128}, "Zr": {"anions_around": 6.143, "median_bond_angstrom": 2.099}}, "largest_force_left_ev_angstrom": 0.031, "structure_from_learned_potential": {"lattice_angstrom": [[11.067, 0.0, 0.0], [0.0, 11.067, 0.0], [0.0, 0.0, 11.067]], "sites_fractional": [["O", 0.4001, 0.1617, 0.5945], ["O", 0.8902, 0.0317, 0.5249], ["O", 0.466, 0.6248, 0.8423], ["O", 0.0424, 0.9371, 0.84], ["Sc", 0.183, 0.8398, 0.9154], ["Zr", 0.1494, 0.3659, 0.1377], ["O", 0.433, 0.4336, 0.7071], ["Sc", 0.886, 0.8489, 0.4826], ["Zr", 0.2073, 0.6752, 0.1384], ["O", 0.7876, 0.4991, 0.0112], ["O", 0.9919, 0.4632, 0.9481], ["Sc", 0.278, 0.2396, 0.3794], ["O", 0.8512, 0.6962, 0.908], ["O", 0.5454, 0.5857, 0.4546], ["O", 0.9664, 0.36, 0.1689], ["Sc", 0.645, 0.4733, 0.1161], ["O", 0.9513, 0.2629, 0.6299], ["O", 0.773, 0.0148, 0.7332], ["Sc", 0.2173, 0.9016, 0.4015], ["Zr", 0.4791, 0.8144, 0.8423], ["O", 0.082, 0.6929, 0.9958], ["O", 0.9274, 0.8033, 0.6615], ["Zr", 0.8378, 0.3576, 0.3047], ["O", 0.1686, 0.2909, 0.5252], ["Zr", 0.3343, 0.9949, 0.6577], ["Zr", 0.8876, 0.3086, 0.9972], ["Zr", 0.0232, 0.6121, 0.3736], ["O", 0.2184, 0.2101, 0.2025], ["Sc", 0.032, 0.1495, 0.5013], ["O", 0.4132, 0.3599, 0.4727], ["O", 0.3878, 0.933, 0.4848], ["O", 0.6978, 0.5563, 0.697], ["O", 0.3288, 0.2862, 0.8567], ["Sc", 0.3124, 0.071, 0.1295], ["Zr", 0.0938, 0.7347, 0.6299], ["Zr", 0.5512, 0.2303, 0.5052], ["Zr", 0.7143, 0.7724, 0.0173], ["O", 0.0716, 0.5581, 0.2008], ["Zr", 0.4088, 0.4443, 0.8988], ["O", 0.7059, 0.8138, 0.4955], ["O", 0.873, 0.9362, 0.3083], ["Zr", 0.535, 0.5858, 0.6574], ["Zr", 0.303, 0.2966, 0.6795], ["Sc", 0.5731, 0.2098, 0.1897], ["Zr", 0.7805, 0.082, 0.3784], ["O", 0.6032, 0.6522, 0.1229], ["O", 0.3175, 0.8976, 0.8167], ["O", 0.5143, 0.7635, 0.6595], ["O", 0.7477, 0.2905, 0.1327], ["O", 0.6497, 0.0506, 0.2516], ["O", 0.8431, 0.7273, 0.1586], ["O", 0.1739, 0.0708, 0.4125], ["O", 0.3186, 0.7646, 0.0261], ["O", 0.7395, 0.5107, 0.2825], ["O", 0.1999, 0.1244, 0.7239], ["Zr", 0.8123, 0.1999, 0.724], ["Sc", 0.9315, 0.5967, 0.0647], ["O", 0.3541, 0.6456, 0.2489], ["O", 0.6655, 0.2557, 0.6366], ["Zr", 0.6805, 0.678, 0.3625], ["O", 0.5023, 0.9796, 0.7307], ["O", 0.0872, 0.2584, 0.9964], ["O", 0.9837, 0.5555, 0.7211], ["O", 0.9555, 0.4474, 0.4231], ["O", 0.691, 0.258, 0.3758], ["O", 0.1994, 0.878, 0.5959], ["O", 0.4471, 0.1569, 0.3389], ["O", 0.1272, 0.5829, 0.5222], ["O", 0.9171, 0.1517, 0.8858], ["O", 0.5444, 0.3994, 0.987], ["O", 0.1888, 0.0121, 0.0055], ["O", 0.1847, 0.6986, 0.7831], ["O", 0.5743, 0.8111, 0.2932], ["O", 0.1166, 0.8091, 0.2202], ["O", 0.8391, 0.9137, 0.013], ["O", 0.5142, 0.3949, 0.2314], ["Sc", 0.6382, 0.9108, 0.6407], ["Zr", 0.5053, 0.9744, 0.3515], ["O", 0.2444, 0.4903, 0.0112], ["O", 0.2529, 0.4134, 0.2945], ["O", 0.6786, 0.8211, 0.8283], ["O", 0.9239, 0.1986, 0.3616], ["Sc", 0.9444, 0.8741, 0.1631], ["O", 0.3585, 0.9257, 0.2413], ["Zr", 0.8658, 0.8872, 0.8224], ["Sc", 0.4623, 0.7728, 0.1521], ["Zr", 0.1042, 0.1145, 0.8821], ["Sc", 0.8233, 0.5312, 0.8177], ["O", 0.0609, 0.7888, 0.4449], ["O", 0.622, 0.049, 0.4933], ["O", 0.4608, 0.1369, 0.082], ["O", 0.1757, 0.4241, 0.7304], ["Sc", 0.0475, 0.4233, 0.5916], ["O", 0.5471, 0.8544, 0.013], ["O", 0.8018, 0.3448, 0.8358], ["Zr", 0.4161, 0.4879, 0.339], ["Zr", 0.1213, 0.5424, 0.8539], ["O", 0.8618, 0.6777, 0.4046]]}, "structure_after_r2scan": {"lattice_angstrom": [[10.783, 0.24, 0.277], [0.24, 11.323, -0.64], [0.277, -0.64, 10.978]], "sites_fractional": [["O", 0.412, 0.1779, 0.6229], ["O", 0.9096, 0.0431, 0.5095], ["O", 0.4271, 0.6375, 0.8014], ["O", 0.0583, 0.9105, 0.8173], ["Sc", 0.1897, 0.8233, 0.9271], ["Zr", 0.1679, 0.3739, 0.0799], ["O", 0.4223, 0.4129, 0.7205], ["Sc", 0.9095, 0.846, 0.456], ["Zr", 0.1972, 0.671, 0.1427], ["O", 0.7992, 0.4605, 0.0143], ["O", 0.0412, 0.4733, 0.9854], ["Sc", 0.2994, 0.3185, 0.3786], ["O", 0.8387, 0.6387, 0.8924], ["O", 0.556, 0.6172, 0.4366], ["O", 0.9492, 0.3631, 0.1641], ["Sc", 0.6336, 0.4512, 0.113], ["O", 0.9849, 0.2415, 0.6277], ["O", 0.7531, 0.0167, 0.6996], ["Sc", 0.2288, 0.8782, 0.3765], ["Zr", 0.4924, 0.814, 0.8227], ["O", 0.0593, 0.7129, 0.0242], ["O", 0.9281, 0.8253, 0.6447], ["Zr", 0.8447, 0.3566, 0.3196], ["O", 0.1923, 0.2897, 0.5238], ["Zr", 0.35, 0.0055, 0.6638], ["Zr", 0.8701, 0.2853, 0.9966], ["Zr", 0.0639, 0.5871, 0.4045], ["O", 0.2216, 0.2679, 0.2113], ["Sc", 0.0551, 0.1482, 0.4654], ["O", 0.4584, 0.415, 0.4792], ["O", 0.4469, 0.9368, 0.5018], ["O", 0.6603, 0.5179, 0.6771], ["O", 0.2897, 0.3392, 0.9102], ["Sc", 0.2701, 0.0759, 0.1785], ["Zr", 0.1089, 0.7812, 0.6481], ["Zr", 0.547, 0.2564, 0.5205], ["Zr", 0.7388, 0.7677, 0.9904], ["O", 0.0887, 0.5419, 0.2097], ["Zr", 0.3999, 0.496, 0.9003], ["O", 0.7291, 0.8125, 0.473], ["O", 0.8729, 0.9273, 0.2982], ["Zr", 0.5101, 0.5688, 0.6246], ["Zr", 0.2786, 0.3008, 0.7221], ["Sc", 0.5626, 0.2078, 0.1994], ["Zr", 0.7887, 0.0858, 0.3674], ["O", 0.5528, 0.6112, 0.1922], ["O", 0.3119, 0.8822, 0.8041], ["O", 0.5414, 0.753, 0.6502], ["O", 0.7188, 0.2699, 0.1067], ["O", 0.6575, 0.0554, 0.2391], ["O", 0.8141, 0.7151, 0.1492], ["O", 0.1833, 0.0507, 0.3595], ["O", 0.3147, 0.7477, 0.0299], ["O", 0.7575, 0.5061, 0.2584], ["O", 0.2174, 0.1304, 0.7599], ["Zr", 0.8275, 0.1779, 0.6892], ["Sc", 0.9124, 0.5479, 0.1353], ["O", 0.3253, 0.6985, 0.2824], ["O", 0.7018, 0.2637, 0.6087], ["Zr", 0.6988, 0.6899, 0.3283], ["O", 0.5075, 0.9759, 0.7469], ["O", 0.0663, 0.2372, 0.9889], ["O", 0.9155, 0.4739, 0.7357], ["O", 0.9615, 0.439, 0.4343], ["O", 0.6894, 0.2659, 0.3649], ["O", 0.2128, 0.9108, 0.5787], ["O", 0.4479, 0.1829, 0.3662], ["O", 0.0818, 0.596, 0.5858], ["O", 0.912, 0.1055, 0.8637], ["O", 0.5697, 0.4731, 0.9436], ["O", 0.1691, 0.9991, 0.0305], ["O", 0.1484, 0.6916, 0.7955], ["O", 0.5921, 0.8294, 0.2732], ["O", 0.1166, 0.8263, 0.2328], ["O", 0.8618, 0.8974, 0.0003], ["O", 0.4913, 0.3871, 0.2204], ["Sc", 0.6211, 0.9175, 0.5973], ["Zr", 0.5132, 0.9941, 0.3395], ["O", 0.2981, 0.5121, 0.0715], ["O", 0.2533, 0.4952, 0.3763], ["O", 0.7011, 0.8361, 0.8276], ["O", 0.9334, 0.1954, 0.3417], ["Sc", 0.9547, 0.8449, 0.148], ["O", 0.3659, 0.9259, 0.2457], ["Zr", 0.8576, 0.926, 0.8057], ["Sc", 0.4578, 0.7688, 0.1599], ["Zr", 0.1026, 0.08, 0.8908], ["Sc", 0.7486, 0.477, 0.8243], ["O", 0.0945, 0.7669, 0.4531], ["O", 0.6354, 0.0626, 0.4804], ["O", 0.4339, 0.1129, 0.1238], ["O", 0.1525, 0.4391, 0.7461], ["Sc", 0.0387, 0.411, 0.6036], ["O", 0.5529, 0.7813, 0.9988], ["O", 0.7869, 0.3007, 0.8375], ["Zr", 0.4321, 0.5408, 0.3245], ["Zr", 0.0277, 0.5701, 0.847], ["O", 0.8996, 0.6712, 0.3587]]}, "run_times": ["r²SCAN and HSE06 on the channel's crystal in our DFT code (8 atoms): 8 s on 16 vCPUs (Intel Xeon).", "melt, quench and vibrations of the glass with PET-MAD, 6 runs (98 atoms): 1,811 to 2,428 s each on 4 vCPUs (AMD EPYC).", "r²SCAN relaxation of the glass in our DFT code, 6 runs (98 atoms): 125 to 551 s each on 16 vCPUs (AMD EPYC, Intel Xeon).", "levels of the glass in our DFT code, once with HSE06 and twice with dielectric-dependent PBE0, 6 runs (98 atoms): 196 to 336 s each on 16 vCPUs (AMD EPYC, Intel Xeon).", "melt and quench of the insulator on the channel with PET-MAD, 10 runs (278 atoms): 1,213 to 1,682 s each on 16 vCPUs (AMD EPYC).", "r²SCAN relaxation of the stack in our DFT code, 10 runs (374 atoms): 257 to 513 s each on 16 vCPUs (Intel Xeon)."]}